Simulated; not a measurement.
{"material": "amorphous Ge₄₀Te₃₇S₂₃", "nominal_atomic_percent": {"Ge": 40.0, "S": 23.0, "Te": 37.0}, "how_its_cells_were_made": "A learned potential (a NEP) cooled 6 melts of about 100 atoms (starting temperature 1200 K) at 0.7 K/ps, under 0.3 GPa, and another, PET-MAD, annealed them. VASP, in r²SCAN+rVV10 without spin, then relaxed each glass's atoms and volume at 0 K. The melts were cooled under a load, which was chosen to bring six trial glasses near their measured densities. So fast a quench leaves more disorder than a real glass has, and the composition may really crystallise or unmix.", "cell": "Number 3 of 6. One cell's values scatter about the glass's.", "atoms_in_the_cell": {"Ge": 40, "S": 23, "Te": 37}, "structure": {"method": "A learned potential's quench, last relaxed in r²SCAN+rVV10 by our DFT code.", "cubic_cell_side_angstrom": 14.385, "positions_angstrom": {"Ge": [[3.42, 13.57, 7.24], [6.28, 12.1, 12.77], [10.07, 10.82, 10.9], [12.76, 9.38, 7.46], [0.33, 10.53, 5.09], [11.01, 13.5, 2.92], [8.45, 6.93, 6.78], [3.46, 11.49, 3.39], [8.74, 10.83, 2.95], [4.65, 4.38, 5.56], [6.68, 3.91, 3.89], [12.68, 3.02, 11.42], [0.2, 6.43, 3.1], [5.33, 0.19, 4.32], [8.31, 0.95, 0.2], [5.67, 9.52, 0.44], [8.93, 1.21, 4.4], [4.26, 5.3, 10.84], [11.96, 4.82, 0.97], [13.59, 14.36, 12.32], [11.09, 7.52, 10.52], [0.03, 9.54, 10.95], [7.17, 12.72, 8.01], [9.8, 11.64, 13.93], [12.96, 7.45, 13.52], [1.15, 3.84, 0.54], [10.35, 4.26, 5.65], [3.19, 2.72, 6.69], [9.01, 7.33, 3.44], [4.71, 6.15, 7.38], [8.9, 0.06, 10.79], [1.14, 12.46, 9.88], [2.36, 1.87, 10.43], [10.84, 7.9, 6.67], [7.56, 6.22, 12.05], [0.32, 2.58, 9.21], [5.65, 9.63, 7.55], [0.27, 12.34, 2.13], [3.57, 4.98, 2.43], [10.31, 3.83, 11.41]], "S": [[3.19, 5.31, 8.86], [14.1, 4.4, 10.38], [5.45, 12.35, 3.94], [2.43, 12.99, 2.09], [10.85, 11.53, 1.81], [13.23, 5.3, 13.25], [8.55, 4.69, 6.94], [0.36, 8.66, 13.01], [9.51, 13.29, 4.52], [12.89, 1.37, 9.81], [0.08, 8.58, 6.12], [3.04, 2.99, 1.71], [11.04, 8.24, 12.61], [2.87, 5.36, 4.55], [1.22, 13.72, 8.06], [0.1, 10.22, 2.9], [9.87, 8.99, 9.4], [7.29, 7.39, 4.9], [6.38, 4.62, 10.75], [13.42, 2.12, 13.31], [2.4, 11.38, 5.42], [5.76, 5.41, 2.36], [10.17, 5.58, 9.95]], "Te": [[2.08, 14.09, 11.88], [7.74, 10.67, 6.42], [4.84, 11.58, 9.16], [6.35, 14.35, 11.45], [2.83, 0.86, 4.85], [3.12, 3.48, 12.34], [9.76, 12.8, 8.93], [5.44, 6.83, 13.86], [2.24, 10.06, 9.57], [11.02, 1.85, 6.04], [12.41, 7.51, 1.65], [4.35, 1.5, 8.77], [0.58, 3.07, 6.7], [13.82, 3.83, 2.82], [12.78, 11.88, 6.19], [4.06, 7.77, 11.62], [7.52, 12.63, 0.75], [8.98, 4.34, 13.56], [7.59, 10.12, 11.74], [13.49, 7.56, 9.42], [12.99, 11.75, 10.52], [6.15, 1.62, 2.32], [8.4, 8.57, 1.26], [3.97, 11.18, 13.34], [9.03, 2.35, 9.64], [13.44, 13.93, 3.91], [13.74, 12.23, 14.15], [6.93, 0.65, 6.4], [4.08, 9.12, 2.61], [3.73, 8.34, 6.39], [10.58, 1.36, 1.73], [12.32, 5.8, 6.16], [9.71, 4.83, 3.12], [10.74, 9.08, 4.35], [6.69, 7.42, 8.77], [10.43, 14.23, 12.86], [2.0, 6.48, 0.96]]}}, "density": {"method": "The volume that VASP's r²SCAN+rVV10 gave after the learned potential's quench.", "known_error": "It was about 4% under the measured density in 32 chalcogenide glasses and films.", "g_per_cm3": 4.67}, "thermal_conductivity": {"method": "Calculated by the harmonic theory of Allen and Feldman, in r²SCAN+rVV10 without spin, by our plane-wave PAW DFT code. That relaxed the cell's atoms again at its volume, to 0.003 eV/Å, and found its force constants by perturbation theory, at 300 eV and Γ. They were interpolated to 4×4×4 wavevectors. The long-ranged forces of the Born charges are left out in this cell, where the filled and empty levels at that k-point, which may be a defect's, lie within 0.5 eV, and the levels there are smeared by 0.05 eV. A mode's diffusivity sums its couplings to the others by the heat flux, and we gave that sum's delta function a Gaussian's standard deviation of 0.41 meV, which is four spacings of the lower half of the modes. The modes have Bose–Einstein statistics, and the structure is frozen at every temperature. Anharmonicity, the long free paths of sound waves, any electrons' heat and a film's interfaces are left out.", "known_error": "It usually reads low, and it failed its check on changes. For about 35 chalcogenide glasses and films at room temperature, it gave a median of about 0.75 of the measured value, and 0.6 to 1.15 for eight in ten. Most bulk selenides read about 0.7, as did Ge₂Sb₂Te₅, the best-measured film, while one laboratory's films and two Te-rich glasses mostly read high. It followed the changes among bulk Ge–Ga–Se glasses, but among like tellurides it did worse than assuming none. Other temperatures are unchecked, and many such glasses soften or crystallise below 600 K.", "at_300_k_w_per_m_k": 0.16, "along_x_y_and_z_at_300_k_w_per_m_k": [0.154, 0.167, 0.158], "by_temperature_w_per_m_k": {"100 K": 0.145, "150 K": 0.154, "200 K": 0.157, "250 K": 0.159, "300 K": 0.16, "400 K": 0.161, "500 K": 0.161, "600 K": 0.161}}, "run_times": ["r²SCAN+rVV10 relaxation, perturbation theory and Allen–Feldman sums in our DFT code (100 atoms): 882 s on 16 vCPUs (AMD EPYC)."]}